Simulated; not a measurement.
{"formula": "Ba2FeCl6", "space_group": "P2_1/c", "property": "refractive index and optical absorption", "method": {"name": "r²SCAN+U+rVV10 by independent particles, moved to HSE06's gap, without excitons, local fields, phonons or spin–orbit coupling", "program": "dft", "known_error": "We have no test on magnets, and in our tests on 54 other crystals with direct gaps over 1.2 eV, it missed the refractive index measured below the gap by 3% on average."}, "notes": ["In a magnet one shift for all transitions is crude, and those within an ion's own shell, which colour many such crystals, are missing.", "The onsets share the error of HSE06's gap. In our tests on 44 magnetic insulators of 3d metals, HSE06 missed the measured gap, mostly an edge of absorption, by 0.7 eV on average, and was usually too wide.", "Coordinates of k are in the reciprocal axes of the conventional cell.", "The remaining notes are on the crystal's structure and ground state.", "In our tests on five chlorides and bromides, the gap in r²SCAN with a U was up to 1.5 eV too narrow.", "r²SCAN+U+rVV10 can choose the wrong magnetic order, or give one to a crystal that really has none."], "values": {"refractive_index_at_long_wavelengths": 1.79, "electronic_permittivity": 3.22, "refractive_index_at_589_nm": 1.82, "refractive_index_at_589_nm_by_polarisation": {"at 11° from a": 1.81, "along b": 1.83, "at 45° from c": 1.84}, "birefringence_at_long_wavelengths": 0.029, "birefringence_at_589_nm": 0.031, "abbe_number": 40, "onset_of_direct_absorption_at_1_per_μm_eV": 4.8, "onset_above_band_gap_eV": 0.84, "onset_of_direct_absorption_at_10_per_μm_eV": 5.83, "direct_absorption_at_589_nm_per_μm": 0, "efficiency_of_an_ideal_solar_cell_0.5_μm_thick_by_direct_absorption_percent": 0.0}, "structure": {"cell": {"a": 6.549, "b": 7.896, "c": 11.362, "beta": 123.54}, "sites": [["Ba", "4e", 0.2884, 0.1026, 0.7415], ["Fe", "2a", 0, 0, 0], ["Cl", "4e", 0.1641, 0.0176, 0.2498], ["Cl", "4e", 0.2078, 0.7094, 0.0471], ["Cl", "4e", 0.3626, 0.1649, 0.0422]], "relaxed_in": "r²SCAN+U+rVV10 (U = 2.5 eV on Fe)", "starting_structure": "a calculated one from the Alexandria database"}, "ground_state": {"method": "r²SCAN+U+rVV10", "program": "dft", "energy_above_hull_meV_per_atom": 0, "magnetic_order": "antiferromagnetic"}, "notes_on_the_results": {"notes": ["Every transition is moved up by 0.64 eV, which makes the least direct gap 3.98 eV, as in HSE06. The band gap in HSE06 is 3.96 eV, and without phonons nothing is absorbed between the two.", "The transition across r²SCAN+U+rVV10's least direct gap, at the zone-boundary point k = (0.5, 0.5, −0.5), is forbidden or nearly so: its Kane energy 2|p|²/m is under 0.01 eV. No transition at that point up to 3.0 eV higher has a mean Kane energy of 1 eV.", "Direct absorption that is under 1 per μm, but can still matter in a thick piece, begins at the least direct gap of 3.98 eV.", "Some polarisation reaches 1 per μm at 4.79 eV, and at 5.24 eV all of them do, a spread of 0.45 eV. The first polarisation lies at 60° from a and the last along b, 90° apart. In between, the strongest absorption falls back to 0.46 per μm, at 5.08 eV.", "Up to 11 eV, the mean ε₂, smoothed by 0.1 eV, has peaks of 0.83 at 6.0 eV and 5.8 at 8.6 eV."]}, "run_times": {"this_property": ["HSE06 single point with band energies (18 atoms, 12 k-points, bands at 6 k-points, spin-polarised): 77 s on 16 vCPUs (Intel Xeon).", "r²SCAN+U+rVV10 single point with independent-particle optics (18 atoms, 80 k-points, 40-point k-mesh for the optics, 196 bands, k·p interpolation between the k-points, spin-polarised): 87 s on 16 vCPUs (Intel Xeon).", "r²SCAN+U+rVV10 single point with independent-particle optics (18 atoms, 80 k-points, 1 k-point for the optics, 68 empty bands, spin-polarised): 2.8 min on 16 vCPUs (Intel Xeon).", "Together these used 89 vCPU-minutes."]}}